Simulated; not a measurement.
{"formula": "KCo(SeO4)2", "space_group": "C2/m", "property": "magnetic ground state among collinear orders", "method": {"name": "r²SCAN+U (U = 2.3 eV on Co)", "program": "dft", "known_error": "On oxides and halides with a U in our tests, it told rightly whether a magnet has a net moment or is an antiferromagnet in 158 of 184, missed measured ordered moments by 0.3 μB on average, and gave an order to 10 of 11 that really have none. Its competing phases and elements may have used any of our builds. Put on one zero, their energies agreed within 0.13 meV per atom in nine of ten, but about one magnetic run in fifty ended in another state."}, "notes": ["The moments are spins alone, and a site's is that within a sphere whose radius is about 0.4 of its atom's shortest bond.", "A label such as O1 counts that element's sites, in the structure's order.", "In our tests on oxides, the gap in r²SCAN with a U missed measured ones by 0.5 eV on average, and was about as often too wide as too narrow."], "caution": "Some of these results are doubtful; see the notes after them.", "values": {"magnetic_order": "antiferromagnetic", "kind_of_order_is_decided_in_this_method": false, "net_moment_μB_per_formula_unit": 0.0, "site_moments_μB": {"Co": [3.05, -3.05], "O1": [0.09, -0.09], "O3": [0.09, -0.09]}, "list_of_orders": [{"order": "the ground state's order (spins opposed in half of the Co–Co pairs at 4.95 Å and none at 7.88 Å)", "energy_meV_per_magnetic_atom": -10.0}, {"order": "spins opposed in half of the Co–Co pairs at 4.95 Å and all at 7.88 Å", "energy_meV_per_magnetic_atom": -10.0}, {"order": "spins opposed in none of the Co–Co pairs at 4.95 Å and all at 7.88 Å", "energy_meV_per_magnetic_atom": 0.0}, {"order": "parallel spins", "energy_meV_per_magnetic_atom": 0}, {"order": "spins opposed in all of the Co–Co pairs at 4.95 Å and all at 7.88 Å", "energy_meV_per_magnetic_atom": 2.1}]}, "structure": {"cell": {"a": 8.283, "b": 5.429, "c": 7.874, "beta": 95.78}, "sites": [["K", "2a", 0, 0, 0], ["Co", "2c", 0, 0, 0.5], ["Se", "4i", 0.3752, 0, 0.6971], ["O", "4i", 0.2382, 0, 0.5296], ["O", "4i", 0.3095, 0, 0.8831], ["O", "8j", 0.0064, 0.254, 0.3177]], "relaxed_in": "r²SCAN+U (U = 2.3 eV on Co)", "starting_structure": "a calculated one from the Open Quantum Materials Database"}, "ground_state": {"method": "r²SCAN+U", "program": "dft", "energy_above_hull_meV_per_atom": 11}, "notes_on_the_results": {"notes": ["By their coarse meshes of k-points, the list's energies can be several meV off.", "The crystal's relaxation began in space group P-1 with 12 atoms in the primitive cell, and ended within 0.03 Å of the higher symmetry of space group C2/m.", "Spins are opposed in half of the Co–Co pairs at 4.95 Å and in all at 5.43 Å. The spins form alternating (1 −1 0) layers, 4.5 Å apart.", "This is the lowest state found from seven collinear starts. The list's distances and energies, per Co, are from rougher runs with fewer k-points, on the structure relaxed from parallel spins. With the two compared states relaxed and with the full k-points, this state lies 10.2 meV per Co below parallel spins. The list leaves out further states, from +2.2 up.", "The electrons with a U may settle in several states, and this is the lowest that a search found in this cell."]}}